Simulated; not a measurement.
{"series": "The hops that limit the travel of guests between the sites in wurtzite GaN, at the charge +3", "what_changes": "the guest", "about": "These values are gathered from the members' own records, and the series may have further members that aren't given here. A pair of members is compared in the methods that have both. The methods disagree on it if two put it in opposite orders, each by more than any stated margin, and it's otherwise too close to tell if one is within that margin. Signs are counted likewise. A percentage is null where the mean size is within the margin. Agreement between methods doesn't show that they're right.", "quantities": [{"quantity": "the migration volume, in Å³", "methods_and_checks": ["Plane-wave PAW DFT, from supercells' stresses, with each method on its own lattice. This kind missed its check against measurements. The main methods missed five measured migration volumes, all small, by 93% of their mean size on average. Only one was in a host with a gap, germanium, where r²SCAN has the right sign but over twice the size. No saddle's anisotropy was checked. A migration volume can depend on the supercell's size, mostly in oxides and Ge. In r²SCAN a larger supercell changed 13 of 77 migration volumes by over 10% and 0.5 Å³, with a median of 19% among those. Ten of them were among the 32 in oxides, and two among the five in Ge."], "members": [{"member": "an interstitial Al", "r²SCAN": 6.4, "HSE06": 6.7, "PBEsol": 6.2}, {"member": "an interstitial As", "r²SCAN": 0.5, "HSE06": 0.4, "DD-r²SCAN": 0.4}, {"member": "an interstitial B", "r²SCAN": 1.2, "HSE06": 1.1, "PBEsol": 1.4}, {"member": "an interstitial Cr", "r²SCAN": 6.0, "HSE06": 6.1, "PBEsol": 5.4}, {"member": "an interstitial Mo", "note": "The atom that moves most is Ga. By the search, a change of spin on the way could lower the barrier.", "r²SCAN": 3.6, "HSE06": 4.1, "DD-r²SCAN": 3.7}, {"member": "an interstitial P", "r²SCAN": 2.2, "HSE06": 2.4, "PBEsol": 2.1}, {"member": "an interstitial Ti", "r²SCAN": 4.1, "HSE06": 3.8, "PBEsol": 4.6}, {"member": "an interstitial W", "note": "In its lowest form the added W has taken a site of Ga, and the atom between the sites is the Ga that it ousted.", "r²SCAN": 1.8, "HSE06": 1.6, "DD-r²SCAN": 1.4}], "agreement": {"margin": 0.7, "all methods": {"on_each_member's_sign": {"agree": 7, "disagree": 0, "too_close_to_tell": 1}, "on_each_pair's_order": {"agree": 22, "disagree": 0, "too_close_to_tell": 6}}, "HSE06 against r²SCAN": {"on_each_member's_sign": {"agree": 7, "disagree": 0, "too_close_to_tell": 1}, "on_each_pair's_order": {"agree": 23, "disagree": 0, "too_close_to_tell": 5}, "mean_difference": 0.05, "mean_absolute_difference_as_percent_of_the_mean_size": 7.0, "mean_absolute_difference_in_changes_between_members_as_percent_of_their_mean_size": 12.5}, "PBEsol against r²SCAN": {"on_each_member's_sign": {"agree": 5, "disagree": 0}, "on_each_pair's_order": {"agree": 8, "disagree": 0, "too_close_to_tell": 2}, "mean_difference": -0.04, "mean_absolute_difference_as_percent_of_the_mean_size": 8.0, "mean_absolute_difference_in_changes_between_members_as_percent_of_their_mean_size": 18.3}, "DD-r²SCAN against r²SCAN": {"on_each_member's_sign": {"agree": 2, "disagree": 0, "too_close_to_tell": 1}, "on_each_pair's_order": {"agree": 3, "disagree": 0}, "mean_difference": -0.133, "mean_absolute_difference_as_percent_of_the_mean_size": 10.2, "mean_absolute_difference_in_changes_between_members_as_percent_of_their_mean_size": 16.1}}}]}